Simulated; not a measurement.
{"formula": "ReIr", "space_group": "P-6m2", "property": "Bader charges", "method": {"name": "r²SCAN, with Bader's analysis of the density", "program": "our DFT code", "known_error": "In our tests on over 100 crystals, our DFT code's and VASP's mean charges of an element differed by 0.01 e in the median, and by about 0.3 e at most, in perchlorates, where our DFT code's match a calculation with all the electrons."}, "notes": ["A Bader charge is not an oxidation state: in a salt it's usually smaller, and in an alloy it also counts how the atoms share the space.", "Our own script averages the atoms' charges, and gives any maximum of the density on a bond between two like atoms of a non-metal or metalloid to those atoms.", "Electrons between the atoms, as in an electride, count as an atom's unless the density has a maximum there.", "The values leave out spin–orbit coupling."], "values": {"mean_charges_e": {"Re": 0.4, "Ir": -0.4}, "mean_basin_volumes_Å3": {"Re": 13.7, "Ir": 15.0}}, "structure": {"cell": {"a": 2.751, "c": 4.374}, "sites": [["Re", "1a", 0, 0, 0], ["Ir", "1d", "1/3", "2/3", 0.5]], "relaxed_in": "r²SCAN", "starting_structure": "a calculated one from the Materials Project"}, "ground_state": {"method": "r²SCAN", "program": "our DFT code", "energy_above_hull_meV_per_atom": 107, "magnetic_order": "none"}, "notes_on_the_results": {"notes": ["The remaining notes are on the crystal's structure and ground state.", "The crystal lies 107 meV per atom above another structure of this formula, one from OQMD in space group Pmma."]}, "run_times": {"this_property": ["Our DFT code, r²SCAN single point with Bader charges (2 atoms, 8,640 k-points): 10 s on 4 vCPUs (Intel Xeon)."]}}